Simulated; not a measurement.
{"title": "HF breaking the Si–N back bond of (*N)₂SiCl₂, on β-Si₃N₄(0001) with 6.0 Cl and 6.0 NH per nm² (after 1 HCl)", "sort": "cleavage of a back bond", "process": "chemical etching, by neutral molecules or atoms in a vacuum, with no ions, light or solvent", "equation": "(*N)₂SiCl₂ + HF(g) → (*N)SiCl₂F + *NH", "notation": "A star marks an atom that is bound to the rest of the solid, a dot a dangling bond, and (g) one molecule or atom in the gas.", "surface": "β-Si₃N₄(0001) with 6.0 Cl and 6.0 NH per nm². The surface had already been through (*N)₂(*NH)SiCl + HCl(g) → (*N)₂SiCl₂···*NH₂. Each earlier step gave the lowest such product that a search found, whatever its barrier. The reacting atom also has a dative bond to *NH₂, which the step's equation leaves out.", "molecules": ["HF, hydrogen fluoride"], "series": [{"series": "A molecule breaks one of a surface atom's bonds (the proton's relay: none; the surface: β-Si₃N₄(0001) with 6.0 Cl and 6.0 NH per nm²; the site: 1; the bond: to *N (a back bond); the atom's end groups: Cl₂; the atom's bonds to the solid: 2; the earlier steps: 1 × HCl)", "what_changes": "the etchant", "here": "HF"}, {"series": "A molecule breaks one of a surface atom's bonds (the etchant: HF; the proton's relay: none; the atom's end groups: Cl₂; the atom's bonds to the solid: 2; the earlier steps: 1 × HCl; the kind of bond: one to the solid)", "what_changes": "the surface and its site", "here": "β-Si₃N₄(0001) with 6.0 Cl and 6.0 NH per nm²; site 1; (*N)₂SiCl₂; bond to *N (a back bond)"}, {"series": "A molecule breaks one of a surface atom's bonds (the etchant: HF; the proton's relay: none; the surface: β-Si₃N₄(0001) with 6.0 Cl and 6.0 NH per nm²; the site: 1; the atom's end groups at first: Cl; the kind of bond: one to the solid; the earlier steps' gas: HCl)", "what_changes": "the number of earlier steps on that atom, and where an atom has unlike bonds the one that breaks", "here": "1, (*N)₂SiCl₂, bond to *N (a back bond)"}], "method": {"slab": "The slab was cut from the bulk crystal, with five atomic planes. Its lowest layers are held at the bulk's places, and their cut bonds are capped with H. Its top was annealed with the learned potential PET-MAD-S 1.6, and r²SCAN+rVV10 then chose among several forms. For this record DFT relaxed all but the 60 held atoms of the slab's 143 (Si₄₅N₆₀H₂₈Cl₁₀), in a periodic cell of 13.16 by 13.16 Å at 120° (1.50 nm²) that is 25 Å high. The cell's sides and the held atoms' places were set beforehand, with our DFT code, another plane-wave PAW code.", "dft": "Plane-wave PAW DFT in VASP 6.6.1, with a cutoff of 500 eV, the Γ point alone, Gaussian smearing of 0.01 eV and a dipole correction. Each gas is one molecule in a box, at the same cutoff. The PAW datasets are VASP's Cl_h, F_GW_new, H_GW, N_GW_new and Si, whose projectors are applied in real space on slabs. Structures were converged on r²SCAN+rVV10's own forces, to 0.03 eV/Å unless a doubt says otherwise, by our optimiser, in which a learned potential only chooses the next point. Each energy is then a single point from a fresh start, with its total moment held at a whole number. Where a closed shell on a slab had orbitals that polarise easily, or a narrow gap, a start with opposed moments was tried too, and a triplet if that won, if the gap was narrow or, in r²SCAN+rVV10, if one atom had filled and empty levels close together. A molecule with a small gap was tried at other total moments. Other methods began from r²SCAN+rVV10's moments, and on a slab kept an open shell's total. The lowest state is given, and that search can miss a lower one. The values in HSE06-D3(BJ), rev-vdW-DF2 and RPBE are such single points on r²SCAN+rVV10's structures, and not those methods' own minima or saddles. RPBE has no dispersion term, so can put a state that dispersion binds, as it does a large adsorbed molecule, far too high. Short launches in RPBE start each run, seed its spins, and print the charges of r²SCAN+rVV10's orbitals, which they then hold still. Their energies and forces, of which VASP can warn, aren't used. HSE06's exact exchange is on VASP's coarser grid (PRECFOCK = Fast), which by an estimate puts about 1% of such cases off by 0.02 to 0.05 eV, or over 10% of a small value.", "search": "Paths were searched with the potential PET-MAD (PET-MAD-S 1.6, learned from r²SCAN without spin), with D3(BJ) added. From 2 choices of reacting atoms it relaxed 152 poses with the bonds half made, tried to climb from 19 of them to saddles, and drove the bonds from 26 other starts, and found 5 paths, repeats included. One of the lowest paths was then tried in DFT. Each saddle has a negative curvature in DFT, and was followed down on both sides. A lower path, or another reaction altogether, may exist. Any barrier between the gas and the path's start wasn't searched for in DFT. Beside those counts, a second search from 40 new starts, with another learned potential, offered DFT no further path. The lowest product was also sought by a second search, from new starts. Adsorbed forms were then sought again, by 492 relaxations on PET-MAD, this time also keeping those in which a proton passes to a base. Some began on the nearby NH₂ groups, which was only tried for hydrogen halides. DFT relaxed 2 of the new forms, which gave the adsorbed complex. That further search for adsorbed forms also began on N atoms within 5.8 Å of the reacting atom, as it did in only a few like steps. It gave a distant form, in which the gas lies 6.5 Å from the nearest of the surface's reacting atoms.", "clusters": "A value “on a cluster” is the slab's in HSE06-D3(BJ), plus the named method's less HSE06-D3(BJ)'s on H13Cl2FN4Si4, which is cut from each structure around the reacting atoms, with H on its 10 cut bonds. A gas is its own cluster. Those runs are PySCF's, all-electron and scalar-relativistic (X2C), with density fitting and no counterpoise correction. The functionals are in x2c-TZVPPall with added diffuse functions, and the VV10 and rVV10 terms are evaluated on densities that were converged without them. CCSD(T) is on restricted Hartree–Fock orbitals in x2c-TZVPPall, with a frozen core, and without the empty natural orbitals that MP2 and HSE06 hardly fill. MP2 adds those orbitals and the step to x2c-QZVPPall with diffuse functions, without extrapolating. Whatever the cluster leaves out, such as most of a molecule's binding by dispersion, stays the hybrid's. As a test of the cut, the change from r²SCAN+rVV10 to HSE06-D3(BJ) in the reaction energy differs by 0.16 eV between cluster and slab, or 8% of that value. In six steps of deposition, ωB97M-V's values on a cluster lay a mean 0.07 eV (6%) from its values on the whole slab in our DFT code, mostly binding more, and 0.19 eV (25%) for one adsorption.", "zero_point_terms": "They are harmonic, from the vibrations of 12 atoms at and around the reacting bonds, with all the others held. DFT's are from central differences of 0.03 Å, which soften the turning of an X–H, so that a free H₂'s or HF's reads up to about 200i cm⁻¹. "}, "known_errors": ["Where 17 saddles from the same search were set against experiments, mostly for small molecules on silicon and metals, r²SCAN+rVV10's energy from the gas was off by 0.38 eV on average (70% of their mean size), and too low in 16. Against seven measured activation energies of eliminations from silanes, halodisilanes and germanes in the gas, r²SCAN+rVV10 with zero-point terms was off by 0.18 eV on average (8%), and missed our mark on the changes between like reactions (0.28 eV off, or about 100% of their mean size). On those molecules ωB97M-V (7%) and CCSD(T) (5%) met our marks. The highest step of one atom's removal didn't predict the measured activation energies of eight whole etches of Si and SiO₂, and missed our mark. Three of those, all by halogens or their atoms, had a stage for which no path to a stable product was found, and the other five were off by 0.8 eV on average (about 80%). These checks, and any counts of repeated searches, are from calculations in our DFT code, another code. The quickest 26 of 28 steps that were searched afresh in both codes had the same sort of outcome, though in one a search found only a part of the path. Their r²SCAN+rVV10 barriers and other energies differed by a mean 0.018 eV (under 2%), and by at most 0.05 eV but for two reaction energies (0.13 and 0.28 eV), whose searches probably found different products. The other 2 weren't compared.", "In a random 44 steps with a whole barrier, a harder search from another seed moved that by a mean 0.04 eV (3%), and lowered no highest saddle by over 0.05 eV, but in two it found only a barrier 0.3 or 0.5 eV (5 or 48%) higher. Of eight with a partial or stray path, it lowered one by 1.05 eV (75% of those barriers' mean). Of 11 with no barrier, it gave a saddle in one. ", "Energies are electronic ones, extrapolated to no smearing, with no zero-point, thermal or entropy terms and no spin–orbit coupling. They hold for this slab and coverage, and the slab's size wasn't varied for this case.", "A lower adsorbed form may still lie nearby. ", "A surface that earlier steps prepared may not be in its lowest form. "], "doubts": ["Some of these results are doubtful; see the notes after them."], "reacting_bonds": {"mechanism_searched": "The reacting Si atom gains F, and the N atom from which it parts gains H.", "site_and_mechanism": "directly", "bonds_to_form": ["Si85–F144", "N79–H145"], "bonds_to_break": ["F144–H145", "Si85–N79"]}, "outcome": "One saddle was found on the path. The last earlier step costs about 1 eV or more in r²SCAN+rVV10, and the values here include the relief of any strain that it left.", "values": [{"quantity": "barrier", "definition": "The energy of the saddle less that of the adsorbed complex. The path itself starts 0.56 eV above the latter, and no barrier between those two was calculated.", "eV": {"r²SCAN+rVV10": 0.62, "CCSD(T) on a cluster": null, "HSE06-D3(BJ)": 0.83, "rev-vdW-DF2": 0.64, "RPBE": 1.12, "ωB97M-V on a cluster": null}, "agreement": "The slab's 3 methods with dispersion span 0.21 eV, or 34% of r²SCAN+rVV10's value.", "zero_point_term_to_add_eV": {"r²SCAN+rVV10": -0.04}}, {"quantity": "saddle's energy from the gas", "definition": "The energy of the saddle less that of the reactants apart. It's negative where the saddle lies below the gas's level.", "eV": {"r²SCAN+rVV10": 0.43, "CCSD(T) on a cluster": 0.75, "HSE06-D3(BJ)": 0.66, "rev-vdW-DF2": 0.47, "RPBE": 1.13, "ωB97M-V on a cluster": 0.64}, "agreement": "The slab's 3 methods with dispersion agree on the sign, and span 0.23 eV, or 53% of r²SCAN+rVV10's value. RPBE, without dispersion, has the same sign as r²SCAN+rVV10.", "zero_point_term_to_add_eV": {"r²SCAN+rVV10": 0.01}}, {"quantity": "reverse barrier", "definition": "The energy of the saddle less that of the path's end.", "eV": {"r²SCAN+rVV10": 2.46, "CCSD(T) on a cluster": 2.56, "HSE06-D3(BJ)": 2.34, "rev-vdW-DF2": 2.24, "RPBE": 3.01, "ωB97M-V on a cluster": 2.47}, "agreement": "The slab's 3 methods with dispersion span 0.22 eV, or 9% of r²SCAN+rVV10's value.", "zero_point_term_to_add_eV": {"r²SCAN+rVV10": -0.1}}, {"quantity": "largest rise", "definition": "Each method's own largest rise from one state to a later one, between the reactants and the products, among the states that it calculated. In r²SCAN+rVV10 it's from the adsorbed complex to the saddle.", "eV": {"r²SCAN+rVV10": 0.62, "CCSD(T) on a cluster": null, "HSE06-D3(BJ)": 0.83, "rev-vdW-DF2": 0.64, "RPBE": 1.16, "ωB97M-V on a cluster": null}, "agreement": "The slab's 3 methods with dispersion span 0.21 eV, or 34% of r²SCAN+rVV10's value.", "zero_point_term_to_add_eV": {"r²SCAN+rVV10": -0.04}}, {"quantity": "adsorption energy", "definition": "The energy of the adsorbed complex less that of the reactants apart. It's negative where the gas binds, before it reacts. Only places near the reacting sites were searched.", "eV": {"r²SCAN+rVV10": -0.2, "CCSD(T) on a cluster": null, "HSE06-D3(BJ)": -0.16, "rev-vdW-DF2": -0.17, "RPBE": 0.02, "ωB97M-V on a cluster": null}, "agreement": "The slab's 3 methods with dispersion agree on the sign, and span 0.04 eV, or 20% of r²SCAN+rVV10's value.", "zero_point_term_to_add_eV": {"r²SCAN+rVV10": 0.05}}, {"quantity": "reaction energy", "definition": "The energy of the path's end less that of the reactants apart. It's negative where the step releases energy. The product is the minimum in which this path ends, and may not be the lowest.", "eV": {"r²SCAN+rVV10": -2.03, "CCSD(T) on a cluster": -1.81, "HSE06-D3(BJ)": -1.68, "rev-vdW-DF2": -1.77, "RPBE": -1.88, "ωB97M-V on a cluster": -1.82}, "agreement": "The slab's 3 methods with dispersion agree on the sign, and span 0.35 eV, or 17% of r²SCAN+rVV10's value. RPBE, without dispersion, has the same sign as r²SCAN+rVV10.", "zero_point_term_to_add_eV": {"r²SCAN+rVV10": 0.11}}, {"quantity": "reaction energy to the lowest product found", "definition": "The same equation's energy, to the lowest product of a separate search over sites and conformers, which a learned potential proposed and DFT relaxed. No path to that product was calculated. This case's series take this value. Its route or site: directly. In it N79 is bonded to H145, Si43 and Si67; Si85 is bonded to F144, N94, Cl142 and Cl133; F144 is bonded to Si85; H145 is bonded to N79. The lowest product also has Si85–N99 parted, which its energy includes.", "eV": {"r²SCAN+rVV10": -2.27, "HSE06-D3(BJ)": -1.91, "rev-vdW-DF2": -2.02, "RPBE": -2.28}, "agreement": "The slab's 3 methods with dispersion agree on the sign, and span 0.36 eV, or 16% of r²SCAN+rVV10's value. RPBE, without dispersion, has the same sign as r²SCAN+rVV10."}], "rate_constants": {"about": "log₁₀ of rates in s⁻¹ over one saddle at one site, by harmonic transition-state theory. Each takes its method's energies, and r²SCAN+rVV10's quantum vibrations of the atoms that the zero-point terms cover, with those under 50 cm⁻¹ raised to that. The spread is that of the methods with dispersion. It isn't the whole error, since tunnelling, other paths, anharmonic motion and the other atoms' entropy are left out. None is given where a barrier is too low for the theory, or from a molecule that the method binds by under 3kT. They haven't been checked against measurements, and aren't rates of growth or etching.", "tables": [{"of": "From the gas over the saddle. It's for a free site and an ideal gas at 1 Torr, and holds while adsorbed molecules mostly desorb again. None is given where they would mostly fill the site.", "rates": [{"celsius": 25, "log10_per_second": {"r²SCAN+rVV10": -4.7, "CCSD(T) on a cluster": -10.1, "HSE06-D3(BJ)": -8.7, "rev-vdW-DF2": -5.5, "RPBE": -16.6, "ωB97M-V on a cluster": -8.4}, "spread_in_decades": 5.4}, {"celsius": 250, "log10_per_second": {"r²SCAN+rVV10": -1.8, "CCSD(T) on a cluster": -4.9, "HSE06-D3(BJ)": -4.1, "rev-vdW-DF2": -2.2, "RPBE": -8.6, "ωB97M-V on a cluster": -3.9}, "spread_in_decades": 3.1}, {"celsius": 600, "log10_per_second": {"r²SCAN+rVV10": -0.2, "CCSD(T) on a cluster": -2.0, "HSE06-D3(BJ)": -1.5, "rev-vdW-DF2": -0.4, "RPBE": -4.3, "ωB97M-V on a cluster": -1.4}, "spread_in_decades": 1.8}]}, {"of": "From the adsorbed complex over the saddle. The molecule can desorb instead, so this doesn't rank gases by how readily they react.", "rates": [{"celsius": 25, "log10_per_second": {"r²SCAN+rVV10": 1.6, "HSE06-D3(BJ)": -1.9, "rev-vdW-DF2": 1.3, "RPBE": null}, "spread_in_decades": 3.5}, {"celsius": 250, "log10_per_second": {"r²SCAN+rVV10": 5.6, "HSE06-D3(BJ)": null, "rev-vdW-DF2": null, "RPBE": null}}]}, {"of": "Backwards from the path's end over the saddle.", "rates": [{"celsius": 25, "log10_per_second": {"r²SCAN+rVV10": -27.8, "CCSD(T) on a cluster": -29.5, "HSE06-D3(BJ)": -25.9, "rev-vdW-DF2": -24.2, "RPBE": -37.2, "ωB97M-V on a cluster": -28.0}, "spread_in_decades": 5.3}, {"celsius": 250, "log10_per_second": {"r²SCAN+rVV10": -10.8, "CCSD(T) on a cluster": -11.7, "HSE06-D3(BJ)": -9.6, "rev-vdW-DF2": -8.7, "RPBE": -16.1, "ωB97M-V on a cluster": -10.9}, "spread_in_decades": 3.0}, {"celsius": 600, "log10_per_second": {"r²SCAN+rVV10": -1.7, "CCSD(T) on a cluster": -2.3, "HSE06-D3(BJ)": -1.0, "rev-vdW-DF2": -0.5, "RPBE": -4.9, "ωB97M-V on a cluster": -1.8}, "spread_in_decades": 1.8}]}]}, "notes": ["CCSD(T) on a cluster gave no energy for the adsorbed complex. That calculation wasn't run.", "ωB97M-V on a cluster gave no energy for the adsorbed complex. That calculation wasn't run."], "states": {"about": "All of these are r²SCAN+rVV10's, unless a key names another method. An atom's number is its place in the cell, and a bonded neighbour is any atom within about 1.3 times the sum of the covalent radii, which at a saddle can be a mere contact. Energies count from the surface before the step, with any arriving gas far away. An imaginary wavenumber is from DFT's curvature along a direction that the optimiser's model gave, so its size is roughly a lower limit. Stiff vibrations are the harmonic ones above 1300 cm⁻¹, of the atoms around the reacting bonds alone. A slab's gap and edges are those of the whole thin slab at its k-points, surface states and underside included, so they aren't the material's own. Where a molecule has no bound empty level, its LUMO is a state of its box. The dipole is the whole cell's, and is positive where its positive end is on top. Bader's charges are from VASP's smooth valence density, in basins that critic2 found, and in tests lay up to 0.23 e from those of our DFT code (about 6% of Si's, and 10% of H's). ", "in_order": [{"state": "the surface before the step", "is": "a minimum", "lengths_Å": {"Si85–N79": 1.84}, "stiff_vibrations_per_cm": [1537, 3305, 3322], "bonded_neighbours_Å": {"N79": "Si67 1.73, Si43 1.76, Si85 1.84", "Si85": "N94 1.72, N79 1.84, N99 1.92, Cl133 2.20, Cl142 2.27"}, "bader_charges_e": {"N79": -2.28, "Si85": 2.96}, "gap_eV": {"r²SCAN+rVV10": 4.29, "HSE06-D3(BJ)": 4.86}, "band_edges_from_the_vacuum_eV": {"r²SCAN+rVV10": {"highest_filled": -6.6, "lowest_empty": -2.32}, "HSE06-D3(BJ)": {"highest_filled": -7.23, "lowest_empty": -2.37}}, "dipole_e_Å": -1.33}, {"state": "the arriving gas", "is": "a molecule of HF", "lengths_Å": {"F144–H145": 0.92}, "stiff_vibrations_per_cm": [4055], "bonded_neighbours_Å": {"F144": "H145 0.92", "H145": "F144 0.92"}, "bader_charges_e": {"F144": -0.77, "H145": 0.77}, "homo_lumo_gap_eV": {"r²SCAN+rVV10": 9.72, "HSE06-D3(BJ)": 10.73}}, {"state": "the adsorbed complex", "is": "a minimum off the path, the lowest that was found with the gas whole, which may lie at another site", "energy_eV": -0.2, "lengths_Å": {"F144–H145": 0.93, "H145–Cl138": 2.26, "F144–Cl139": 3.1}, "stiff_vibrations_per_cm": [1539, 3303, 3317, 3852], "bonded_neighbours_Å": {"Cl138": "Si90 2.08", "Cl139": "Si91 2.05", "F144": "H145 0.93", "H145": "F144 0.93"}, "bader_charges_e": {"Cl138": -0.76, "Cl139": -0.74, "F144": -0.79, "H145": 0.76, "sum over the atoms from the gas": -0.03}, "gap_eV": {"r²SCAN+rVV10": 4.28, "HSE06-D3(BJ)": 4.84}, "dipole_e_Å": -1.49}, {"state": "the path's start", "is": "a minimum", "energy_eV": 0.36, "lengths_Å": {"Si85–F144": 2.61, "N79–H145": 1.66, "F144–H145": 0.98, "Si85–N79": 1.95}, "stiff_vibrations_per_cm": [1554, 2790, 3227, 3353], "bonded_neighbours_Å": {"N79": "Si67 1.76, Si43 1.79, Si85 1.95", "Si85": "N94 1.72, N99 1.92, N79 1.95, Cl133 2.18, Cl142 2.23", "F144": "H145 0.98", "H145": "F144 0.98"}, "bader_charges_e": {"N79": -2.23, "Si85": 2.95, "F144": -0.81, "H145": 0.71, "sum over the atoms from the gas": -0.1}, "gap_eV": {"r²SCAN+rVV10": 4.34, "HSE06-D3(BJ)": 4.93}, "dipole_e_Å": -1.37}, {"state": "the saddle", "is": "a saddle", "energy_eV": 0.43, "lengths_Å": {"Si85–F144": 2.31, "N79–H145": 1.35, "F144–H145": 1.12, "Si85–N79": 2.06}, "angles_deg": {"H145–F144–Si85": 68, "N79–Si85–F144": 66, "F144–H145–N79": 149, "Si85–N79–H145": 75}, "imaginary_wavenumber_per_cm": 496, "stiff_vibrations_per_cm": [1350, 1543, 1572, 3202, 3366], "bonded_neighbours_Å": {"N79": "H145 1.35, Si67 1.77, Si43 1.79, Si85 2.06", "Si85": "N94 1.74, N99 1.90, N79 2.06, Cl133 2.17, Cl142 2.19", "F144": "H145 1.12", "H145": "F144 1.12, N79 1.35"}, "bader_charges_e": {"N79": -2.16, "Si85": 2.95, "F144": -0.78, "H145": 0.62, "sum over the atoms from the gas": -0.17}, "gap_eV": {"r²SCAN+rVV10": 4.43, "HSE06-D3(BJ)": 4.92}, "dipole_e_Å": -1.38}, {"state": "the path's end", "is": "a minimum", "energy_eV": -2.03, "lengths_Å": {"Si85–F144": 1.6, "N79–H145": 1.01, "F144–H145": 2.15, "Si85–N79": 3.73}, "stiff_vibrations_per_cm": [1563, 3474, 3529, 3550], "bonded_neighbours_Å": {"N79": "H145 1.01, Si43 1.69, Si67 1.70", "Si85": "F144 1.60, N94 1.73, Cl142 2.02, Cl133 2.04", "F144": "Si85 1.60", "H145": "N79 1.01"}, "bader_charges_e": {"N79": -2.03, "Si85": 3.04, "F144": -0.86, "H145": 0.48, "sum over the atoms from the gas": -0.38}, "gap_eV": {"r²SCAN+rVV10": 4.62, "HSE06-D3(BJ)": 5.01}, "dipole_e_Å": -1.04, "other_bonds_since_the_reactants": "Si85–N99 parted"}]}, "structures": {"about": "Positions in Å of the reacting groups and the atoms that hold them, with the vacuum along +z. The minima and saddles are r²SCAN+rVV10's. The slab is periodic in its plane, so two bonded atoms may be printed a cell apart.", "the path's start": "Si43 1.51 2.17 10.17; Si67 2.71 -0.21 11.59; N79 1.83 1.31 11.72; Si85 1.59 2.20 13.44; N94 2.19 3.79 13.14; N99 -0.25 2.54 12.99; Cl133 3.06 1.02 14.53; Cl142 0.73 2.35 15.49; F144 0.08 0.10 13.13; H145 0.61 0.40 12.36", "the saddle": "Si43 1.50 2.17 10.16; Si67 2.72 -0.23 11.58; N79 1.80 1.29 11.70; Si85 1.50 2.19 13.53; N94 2.16 3.76 13.17; N99 -0.28 2.59 13.01; Cl133 3.00 1.03 14.58; Cl142 0.68 2.40 15.55; F144 0.24 0.28 13.19; H145 0.79 0.60 12.27", "the path's end": "Si43 1.50 2.21 10.09; Si67 2.68 -0.21 11.55; N79 2.00 1.34 11.44; Si85 2.01 2.76 14.90; N94 2.24 3.89 13.61; N99 -0.21 2.43 12.96; Cl133 3.57 2.57 16.20; Cl142 0.40 2.84 16.12; F144 1.99 1.28 14.30; H145 2.11 1.93 12.26"}, "notes_on_the_results": {"doubts": ["The crystal's own narrow channels run straight through the slab, to its held back. Its lowest empty level lies at its back.", "The path's start lies 0.56 eV above the adsorbed complex. No path up to it was converged, so a higher saddle may lie there.", "By the path's end, Si85–N99 parted too. The equation doesn't show that, and the energies include it.", "One of the potential's lowest adsorbed complexes reacted as DFT relaxed it, by this step or another, so there may be a way with no barrier."]}, "run_times": ["search for the lowest product with the learned potential PET-MAD and D3(BJ), 4 runs (143 to 145 atoms): 520 to 752 s each on 16 vCPUs (AMD EPYC).", "relaxations with the learned potential PET-MAD and D3(BJ) (143 atoms): 728 s on 8 vCPUs (AMD EPYC).", "search for the step's paths with the learned potential PET-MAD and D3(BJ) (145 atoms): 9,845 s on 16 vCPUs (AMD EPYC).", "starts for a second search with the learned potential PET-MAD and D3(BJ) (145 atoms): 402 s on 8 vCPUs (AMD EPYC).", "searches for saddles and their ends with a learned potential, and not DFT (145 atoms): 207 s on one shared H100.", "first guesses at the step's saddles with the learned potential PET-MAD and D3(BJ) (145 atoms): 377 s on 16 vCPUs (Intel Xeon).", "relaxations with a learned potential, and not DFT (145 atoms): 31 s on one shared H100.", "search for adsorbed complexes with the learned potential PET-MAD and D3(BJ), 4 runs (145 atoms): 742 to 1,180 s each on 16 vCPUs (AMD EPYC, Intel Xeon).", "single points of a molecule or a capped cluster in HSE06-D3(BJ), ωB97M-V, r²SCAN+rVV10, in a triple-zeta basis, in PySCF, 2 runs (2 to 22 atoms): 10 to 266 s each on 8 vCPUs (AMD EPYC).", "CCSD(T) of a molecule or a capped cluster in a triple-zeta basis, with MP2 in a quadruple-zeta one, in PySCF, 2 runs (22 to 24 atoms): 1,551 to 2,418 s each on 16 vCPUs (AMD EPYC, Intel Xeon).", "CCSD(T) of a molecule or a capped cluster in a triple-zeta basis, with MP2 in a quadruple-zeta one, in PySCF (2 atoms): 10 s on 8 vCPUs (AMD EPYC).", "single points of a molecule or a capped cluster in HSE06-D3(BJ), ωB97M-V, r²SCAN+rVV10, in a triple-zeta basis, in PySCF, 3 runs (24 atoms): 165 to 215 s each on 16 vCPUs (AMD EPYC).", "CCSD(T) of a molecule or a capped cluster in a triple-zeta basis, with MP2 in a quadruple-zeta one, in PySCF, in which at least one calculation stopped for want of memory, 2 runs (24 atoms): 134 to 182 s each on 16 vCPUs (AMD EPYC, Intel Xeon).", "CCSD(T) of a molecule or a capped cluster in a triple-zeta basis, with MP2 in a quadruple-zeta one, in PySCF, 2 runs (24 atoms): 1,535 to 1,763 s each on 32 vCPUs (AMD EPYC, Intel Xeon)."]}